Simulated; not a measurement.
{"formula": "CuWO3F2", "space_group": "P2_1/m", "property": "band gap and magnetic moments under pressure", "method": {"name": "r²SCAN, from cells of slightly less and more volume with the shape and atoms relaxed, at 0 K", "program": "dft", "known_error": "In our tests of r²SCAN on nine mostly stiff crystals without moments, the gap's dE/d ln V was on average 1.0 eV from the measured one and its dE/dP 7 meV per GPa, though a soft crystal's error per GPa can be many times that, and those tests say nothing of a magnet's slopes."}, "notes": ["The slopes leave out spin–orbit coupling, which can change them.", "The remaining notes are on the crystal's structure and ground state.", "r²SCAN can choose the wrong magnetic order, or give one to a crystal that really has none."], "caution": "The crystal's structure or ground state is in some doubt; see the notes after the results.", "values": {"gap_slope_with_pressure_meV_per_GPa": -41.6, "gap_slope_with_log_volume_eV": 3.09, "least_direct_gap_slope_with_log_volume_eV": 3.11, "log_moment_slope_with_log_volume": 0.08, "hydrostatic_bulk_modulus_GPa": 74.3}, "structure": {"cell": {"a": 3.689, "b": 9.606, "c": 5.218, "beta": 106.07}, "sites": [["Cu", "2a", 0, 0, 0], ["W", "2e", 0.2139, 0.25, 0.5307], ["O", "2e", 0.7445, 0.25, 0.6149], ["O", "4f", 0.1244, 0.1094, 0.3082], ["F", "4f", 0.3418, 0.1104, 0.8561]], "relaxed_in": "r²SCAN", "starting_structure": "a calculated one from the Materials Project"}, "ground_state": {"method": "r²SCAN", "program": "dft", "energy_above_hull_meV_per_atom": 0, "band_gap_eV": 1.91, "band_gap_with_spin_orbit_eV": 1.89, "magnetic_order": "antiferromagnetic"}, "notes_on_the_results": {"notes": ["With 2% less and more volume (steps of 0.02 in ln V), and the shape and atoms relaxed, in the same magnetic order, the pressure changes by +1.61 and −1.37 GPa, which is a bulk modulus of 74.3 GPa. Each 1% of volume changes a by 0.16%, b by 0.55% and c by 0.19%, and the angles too.", "The r²SCAN gap changes by −63 meV when squeezed and by +61 meV when stretched, so dE/d ln V is 3.09 eV and dE/dP is −41.6 meV per GPa.", "The least direct gap changes by −63 meV when squeezed and by +61 meV when stretched, so its dE/d ln V is 3.11 eV and its dE/dP is −41.8 meV per GPa.", "The integral of the spin density's size, which is 0.15 μB per atom, changes by −0.18% when squeezed and by +0.16% when stretched, so d ln m/d ln V is 0.08.", "The remaining notes are on the crystal's structure and ground state.", "Without a U, the gap in r²SCAN of a compound with moments on an open d shell can be several times too narrow."]}, "run_times": {"this_property": ["r²SCAN relaxation in a fixed cell, 7 runs (28 atoms, 108 k-points, spin-polarised): from 34 s (3 steps) to 75 s (5 steps) on 16 vCPUs, summing to 5.5 min.", "r²SCAN single point with band energies, 3 runs (28 atoms, 108 k-points, spin-polarised): from 25 s (bands at 37 k-points) to 35 s (bands at 79 k-points) on 16 vCPUs (AMD EPYC), summing to 90 s.", "Together these used 1.9 vCPU-hours."]}}